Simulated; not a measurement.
{"material": "amorphous SiO₂/largely crystalline HfO₂ with an oxide layer of 75% Ga and 25% Nb", "family": "dipole layers between amorphous silica and largely crystalline hafnia", "design": {"dopant": "Nb", "codopant": "Ga", "share": 75}, "added_cations_1e14_per_cm2": {"Ga": 5.44, "Nb": 1.81}, "method": "Learned potentials made this structure. NEP89 quenched the two films, and PET-MAD relaxed them, and then, with every mass set to 25 u, melted the middle of the stack at 5000 K, held it at 3200 K for 4.5 ps, cooled it to 1400 K in 9 ps and then to 100 K, and relaxed it. r²SCAN at 500 eV (PAW, Γ point, dipole correction) then relaxed it for up to 12 steps, towards 0.12 eV/Å. Atoms tagged 0 stayed where the potentials put them, and those tagged 2 moved as one body. The undoped stacks' and crystalline oxides' values were calculated beforehand in the DFT code, with the same PAW files. A threshold shift is the vacuum step of a blank, which is the same stack with a layer of HfO₂, less this stack's.", "check_against_measurements": "This method missed its check: for six elements, differences between mean shifts were 0.32 V off, where 0.25 was allowed and predicting no change gives 0.44. That supports a large change's direction, and not its size. The other quantities are unchecked. No measured shift was compared for Ga. No measured shift was compared for Nb.", "limits": "There is no silicon channel, gate metal or fixed charge, and the layer was put at the interface by hand. The potentials have no explicit long-range electrostatics. PET-MAD's energies favour large dipoles more than r²SCAN's do, so it probably exaggerates differences between layers. The slab's free faces can set its gap. The melt's height is fixed by an assumed volume for each oxide, which the added thickness mostly repeats.", "note": "This is one small glass. Its step scatters from glass to glass by 0.6 to 1.2 V, depending on the layer, so only the mean of many is a prediction. A state's shares are as the DFT code divides it among the atoms, and another division would give other shares.", "zero_of_the_shifts": "The blank only adds HfO₂ to HfO₂, which should shift nothing, yet its vacuum step lies 0.26 ± 0.05 V from that of the stack with no layer, for an unknown cause. So the zero of these shifts is unsure by about that much, and those from the blank were mostly more negative than the measured ones.", "threshold_shift_of_all_cells_V": {"mean": 0.107, "standard_error": 0.062, "cells": 126, "mean_from_the_stack_with_no_layer": 0.369}, "r2SCAN": {"vacuum_step_hafnia_less_silica_eV": -2.772, "slab_gap_eV": 3.066, "highest_filled_state_shares": {"O": 0.96, "Si": 0.03, "Hf": 0.0, "Ga": 0.01, "Nb": 0.0}, "lowest_empty_state_shares": {"O": 0.33, "Si": 0.0, "Hf": 0.1, "Ga": 0.0, "Nb": 0.56}, "threshold_shift_V": 0.996, "largest_force_left_eV_per_angstrom": 0.111, "dopants": {"Ga": {"effective_coordination_number": 4.01, "oxygen_bond_angstrom": 1.859, "share_of_its_oxygens_on_Si": 0.36, "share_of_its_oxygens_on_Hf": 0.59}, "Nb": {"effective_coordination_number": 5.32, "oxygen_bond_angstrom": 1.961, "share_of_its_oxygens_on_Si": 0.08, "share_of_its_oxygens_on_Hf": 0.75}}, "Si_O_Si_bridges": 43, "oxygens_on_one_Si": 10, "O_O_bonds": 0}, "structure_from_the_learned_potentials": {"cell_angstrom": [10.5, 10.5, 29.0], "elements": "O O Si O Si Si Si O O O O Si O O O O O O O Si O Si O Si O Si Si O O Si O Si O O O O O Si O O Si O Si Si O O Si O O O O Si Si O O O Si O Si O O O O O O O O Si O Si Si O O O O O Hf O O Hf Hf Hf O O Hf O O O O O Hf O O Hf Hf Hf Hf O O O O O Hf O Hf O O O Hf O O O O O O O Hf Hf Hf Hf Hf O Hf Hf O O O O O O Hf O O Hf O O O Hf O O Hf O O O O O O O Ga O Nb Ga Ga O Ga O Ga Ga O O O Nb O O O O", "tags": "1010111001001001011010101001001001000011101110100000010011100111011000101121211111112112222112121211112112212112222211111121211111112111122111111111111111111111111111", "positions_angstrom": [[3.561, 1.382, 9.873], [4.858, 1.587, 7.485], [5.012, 6.83, 9.373], [4.294, 5.002, 6.563], [9.965, 2.904, 12.179], [3.554, 2.44, 11.118], [3.012, 6.012, 13.899], [9.667, 4.363, 5.967], [8.791, 8.791, 8.111], [0.321, 1.541, 12.417], [9.619, 6.216, 7.631], [8.195, 3.984, 6.588], [4.939, 3.249, 11.107], [8.882, 0.385, 5.016], [7.023, 5.058, 6.232], [9.44, 3.29, 10.67], [2.601, 3.229, 5.751], [3.405, 1.704, 12.526], [7.26, 2.121, 10.03], [2.325, 1.642, 5.852], [1.654, 8.442, 11.454], [7.65, 1.052, 5.862], [3.499, 7.359, 13.14], [9.894, 7.629, 8.367], [4.133, 9.271, 11.421], [5.708, 5.776, 6.82], [1.197, 8.036, 6.091], [1.348, 5.923, 10.963], [0.794, 8.129, 7.689], [0.125, 5.529, 6.537], [5.913, 7.886, 10.171], [8.999, 10.402, 8.116], [2.305, 1.253, 7.455], [2.947, 4.841, 12.808], [0.942, 1.291, 5.11], [7.701, 0.554, 7.414], [5.988, 5.991, 8.407], [3.509, 1.893, 8.362], [6.389, 10.32, 10.424], [10.022, 7.258, 12.484], [5.66, 4.683, 11.186], [0.524, 9.231, 5.239], [5.742, 9.089, 11.233], [2.98, 8.672, 12.347], [2.25, 3.39, 10.842], [8.339, 3.732, 8.185], [1.733, 4.589, 11.766], [3.242, 3.494, 8.372], [4.696, 9.592, 6.928], [5.389, 7.23, 6.158], [7.774, 2.646, 5.809], [4.857, 0.524, 6.227], [4.173, 8.086, 6.836], [7.095, 4.638, 10.405], [3.883, 7.493, 8.329], [3.593, 0.827, 5.243], [8.061, 3.492, 9.789], [1.614, 9.916, 17.219], [0.517, 7.29, 11.23], [1.544, 5.079, 7.197], [6.196, 0.616, 5.328], [0.442, 4.13, 12.631], [8.723, 2.98, 13.236], [10.093, 7.524, 9.946], [0.556, 6.672, 5.47], [9.028, 0.309, 9.668], [4.588, 5.741, 10.504], [10.387, 0.167, 5.596], [2.803, 8.039, 5.975], [2.924, 4.26, 6.966], [7.735, 0.693, 10.607], [10.269, 0.291, 7.206], [2.625, 5.864, 17.311], [8.39, 1.174, 21.143], [6.016, 4.529, 22.16], [9.735, 10.155, 18.261], [1.742, 6.275, 23.137], [8.894, 8.228, 17.235], [0.274, 8.146, 19.613], [1.802, 6.16, 19.189], [6.497, 3.399, 17.666], [7.796, 6.602, 16.855], [8.796, 9.151, 14.592], [8.389, 8.014, 21.167], [9.427, 1.027, 22.915], [2.998, 4.331, 19.302], [4.807, 2.416, 16.943], [6.015, 1.029, 22.167], [8.213, 2.776, 23.262], [3.071, 8.027, 23.098], [6.904, 6.281, 21.542], [5.112, 4.883, 17.614], [1.847, 1.074, 15.048], [1.742, 9.773, 23.14], [3.966, 8.013, 21.19], [6.905, 2.778, 21.542], [1.306, 2.627, 19.64], [8.211, 6.271, 23.257], [2.881, 7.99, 19.327], [0.593, 4.603, 20.069], [9.79, 1.157, 15.839], [7.018, 0.868, 14.727], [9.428, 4.527, 22.902], [1.548, 6.286, 14.524], [8.39, 2.482, 15.037], [3.067, 1.025, 23.088], [10.49, 2.769, 22.199], [2.546, 6.234, 21.229], [6.905, 9.779, 21.545], [8.41, 4.675, 21.111], [5.037, 6.254, 20.618], [8.21, 9.773, 23.268], [10.489, 6.274, 22.201], [10.489, 9.773, 22.21], [6.014, 8.029, 22.169], [0.702, 4.522, 23.975], [4.011, 4.51, 21.241], [3.994, 1.0, 21.235], [1.648, 9.878, 19.306], [0.602, 5.337, 15.994], [3.309, 3.81, 17.259], [6.744, 3.607, 15.448], [9.427, 8.027, 22.911], [9.264, 4.703, 19.208], [3.069, 4.529, 23.087], [8.217, 6.602, 19.127], [10.011, 3.633, 15.747], [2.481, 9.688, 21.273], [2.582, 9.773, 13.513], [4.366, 10.435, 15.922], [4.672, 6.719, 16.723], [4.977, 9.758, 20.694], [0.701, 1.027, 23.984], [8.75, 1.197, 19.119], [6.375, 6.416, 15.456], [3.423, 8.038, 15.888], [0.365, 0.88, 19.995], [1.741, 2.774, 23.135], [0.7, 8.021, 23.982], [9.838, 2.826, 18.708], [9.974, 9.733, 16.251], [0.778, 8.733, 15.152], [7.656, 9.826, 19.6], [4.961, 2.763, 20.693], [6.411, 8.89, 12.69], [2.05, 3.858, 15.685], [6.154, 7.55, 17.642], [8.219, 0.569, 12.132], [10.002, 7.693, 14.184], [1.76, 2.49, 17.704], [8.966, 8.41, 19.212], [5.924, 4.96, 14.43], [5.802, 0.996, 16.12], [7.337, 2.953, 19.498], [1.876, 1.078, 13.191], [0.1, 5.809, 17.942], [7.578, 10.023, 13.472], [0.893, 2.321, 16.019], [7.318, 1.501, 17.311], [2.52, 2.782, 21.319], [2.911, 0.964, 19.487], [2.695, 9.694, 15.594], [8.048, 4.683, 17.484], [6.018, 5.073, 12.699], [9.402, 6.386, 15.384], [4.138, 5.459, 14.986]]}, "structure_after_r2SCAN": {"cell_angstrom": [10.5, 10.5, 29.0], "elements": "O O Si O Si Si Si O O O O Si O O O O O O O Si O Si O Si O Si Si O O Si O Si O O O O O Si O O Si O Si Si O O Si O O O O Si Si O O O Si O Si O O O O O O O O Si O Si Si O O O O O Hf O O Hf Hf Hf O O Hf O O O O O Hf O O Hf Hf Hf Hf O O O O O Hf O Hf O O O Hf O O O O O O O Hf Hf Hf Hf Hf O Hf Hf O O O O O O Hf O O Hf O O O Hf O O Hf O O O O O O O Ga O Nb Ga Ga O Ga O Ga Ga O O O Nb O O O O", "tags": "1010111001001001011010101001001001000011101110100000010011100111011000101121211111112112222112121211112112212112222211111121211111112111122111111111111111111111111111", "positions_angstrom": [[3.524, 1.446, 9.9], [4.858, 1.587, 7.485], [4.968, 6.797, 9.372], [4.294, 5.002, 6.563], [9.783, 2.872, 12.165], [3.461, 2.507, 11.137], [2.76, 6.186, 13.906], [9.667, 4.363, 5.967], [8.791, 8.791, 8.111], [0.09, 1.476, 12.34], [9.619, 6.216, 7.631], [8.195, 3.984, 6.588], [4.878, 3.252, 11.278], [8.882, 0.385, 5.016], [7.023, 5.058, 6.232], [9.286, 3.27, 10.669], [2.601, 3.229, 5.751], [3.206, 1.779, 12.538], [7.101, 2.12, 9.878], [2.325, 1.642, 5.852], [1.482, 8.558, 11.524], [7.65, 1.052, 5.862], [3.345, 7.495, 13.152], [9.894, 7.629, 8.367], [3.96, 9.405, 11.437], [5.708, 5.776, 6.82], [1.197, 8.036, 6.091], [1.155, 6.004, 11.148], [0.794, 8.129, 7.689], [0.125, 5.529, 6.537], [5.733, 7.834, 10.329], [8.999, 10.402, 8.116], [2.305, 1.253, 7.455], [2.767, 4.935, 12.906], [0.942, 1.291, 5.11], [7.701, 0.554, 7.414], [5.988, 5.991, 8.407], [3.509, 1.893, 8.362], [6.275, 10.279, 10.342], [9.784, 7.486, 12.504], [5.567, 4.703, 11.202], [0.524, 9.231, 5.239], [5.567, 9.15, 11.249], [2.816, 8.821, 12.387], [2.209, 3.52, 10.838], [8.339, 3.732, 8.185], [1.6, 4.625, 11.825], [3.242, 3.494, 8.372], [4.696, 9.592, 6.928], [5.389, 7.23, 6.158], [7.774, 2.646, 5.809], [4.857, 0.524, 6.227], [4.173, 8.086, 6.836], [6.998, 4.617, 10.425], [3.883, 7.493, 8.329], [3.593, 0.827, 5.243], [7.941, 3.483, 9.749], [1.221, 10.273, 17.243], [0.35, 7.4, 11.308], [1.544, 5.079, 7.197], [6.196, 0.616, 5.328], [0.34, 4.027, 12.643], [8.574, 3.039, 13.258], [10.034, 7.548, 9.95], [0.556, 6.672, 5.47], [8.938, 0.317, 9.676], [4.475, 5.653, 10.418], [10.387, 0.167, 5.596], [2.803, 8.039, 5.975], [2.924, 4.26, 6.966], [7.579, 0.717, 10.513], [10.269, 0.291, 7.206], [2.191, 6.208, 17.27], [7.82, 1.623, 21.176], [5.436, 4.987, 22.17], [9.386, 10.577, 18.339], [1.161, 6.733, 23.147], [8.49, 8.696, 17.249], [-0.266, 8.589, 19.741], [1.362, 6.577, 19.149], [6.123, 3.796, 17.638], [7.522, 6.997, 16.784], [8.53, 9.525, 14.595], [7.79, 8.448, 21.175], [8.846, 1.484, 22.925], [2.526, 4.759, 19.314], [4.439, 2.795, 16.925], [5.434, 1.486, 22.178], [7.632, 3.234, 23.272], [2.491, 8.485, 23.109], [6.324, 6.739, 21.552], [4.713, 5.254, 17.682], [1.523, 1.353, 15.014], [1.161, 10.23, 23.151], [3.382, 8.474, 21.204], [6.325, 3.236, 21.553], [0.807, 3.09, 19.627], [7.63, 6.729, 23.268], [2.327, 8.438, 19.342], [0.128, 5.085, 20.105], [9.49, 1.521, 15.897], [6.703, 1.178, 14.734], [8.848, 4.985, 22.912], [1.292, 6.542, 14.469], [8.091, 2.803, 15.07], [2.487, 1.483, 23.098], [9.91, 3.227, 22.209], [2.001, 6.69, 21.251], [6.325, 10.237, 21.556], [7.842, 5.13, 21.104], [4.477, 6.717, 20.614], [7.63, 10.231, 23.278], [9.909, 6.732, 22.212], [9.908, 10.23, 22.22], [5.434, 8.486, 22.179], [0.121, 4.98, 23.985], [3.448, 4.965, 21.266], [3.418, 1.457, 21.252], [1.055, 10.331, 19.319], [0.306, 5.714, 15.986], [2.927, 4.174, 17.264], [6.438, 3.931, 15.446], [8.846, 8.485, 22.921], [8.83, 5.199, 19.241], [2.489, 4.986, 23.097], [7.798, 7.047, 19.098], [9.696, 4.018, 15.728], [1.911, 10.144, 21.289], [2.389, 9.917, 13.566], [4.023, 10.794, 15.999], [4.405, 7.04, 16.674], [4.414, 10.217, 20.695], [0.121, 1.485, 23.994], [8.294, 1.635, 19.165], [6.097, 6.725, 15.412], [3.108, 8.353, 15.914], [-0.172, 1.384, 20.08], [1.16, 3.232, 23.145], [0.12, 8.479, 23.992], [9.341, 3.304, 18.777], [9.666, 10.097, 16.285], [0.474, 9.047, 15.203], [7.177, 10.294, 19.614], [4.391, 3.214, 20.728], [6.191, 9.089, 12.743], [1.754, 4.185, 15.646], [5.851, 7.943, 17.545], [7.968, 0.752, 12.072], [9.714, 8.09, 14.149], [1.289, 2.943, 17.695], [8.472, 8.858, 19.23], [5.645, 5.255, 14.39], [5.464, 1.373, 16.109], [6.787, 3.311, 19.51], [1.652, 1.195, 13.158], [-0.318, 6.254, 17.928], [7.273, 10.341, 13.468], [0.587, 2.683, 15.926], [6.99, 1.902, 17.291], [1.962, 3.239, 21.345], [2.342, 1.414, 19.505], [2.376, 10.004, 15.641], [7.655, 5.101, 17.496], [5.894, 5.268, 12.673], [9.134, 6.799, 15.39], [3.878, 5.7, 15.036]]}, "run_times": ["melt and quench of 2 cells with the learned potential PET-MAD, 64 runs (166 atoms): 2,062 to 4,913 s each on 4 vCPUs (AMD EPYC, Intel Xeon).", "r²SCAN relaxation, 128 runs (166 atoms): 105 to 1,262 s each on 16 vCPUs (AMD EPYC, Intel Xeon).", "HSE06 single point, 4 runs (166 atoms): 441 to 734 s each on 16 vCPUs (AMD EPYC)."]}